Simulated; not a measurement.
{"reaction": "Ge(nPr)4 → GeH(nPr)3 + propene", "what": "β-Hydride elimination from nPr in tetrapropylgermane, in the gas", "ligands": {"nPr": "propyl"}, "about": "Each species is calculated as one uncharged molecule in vacuum, in its lowest form found, whatever its form in a real solid, liquid or vapour. Molecules are chosen to fill series, and some have never been made.", "series": ["β-Hydride elimination from nPr in M(nPr)4, in the gas", "β-Hydride elimination from X in GeX4, in the gas", "β-Hydride elimination from nPr in Ge(nPr)Z3, in the gas"], "method": {"program": "The DFT code, in Gaussian basis sets, with all electrons and scalar relativity (X2C).", "structures": "Shapes, conformers and spins were searched with the learned potential OrbMol-v2. The lowest few of each spin were then relaxed in PBE0-D3(BJ), which also gave the harmonic vibrations. That used x2c-TZVPPall on C and H, and the energies' basis on other atoms.", "energies": "Single points on those structures, each with a search for lower electronic states, in x2c-TZVPPall (quadruple zeta from K on) with added diffuse functions, and with no counterpoise correction. Open shells are unrestricted, and so is a singlet where that lowers it. Each species has the spin that is lowest in ωB97M-V, which is the main method. ωB97M(2) is a double hybrid.", "CCSD(T)": "On restricted Hartree–Fock orbitals, in x2c-TZVPPall, plus MP2's change on going to x2c-QZVPPall with added diffuse functions. Hf to Hg instead have cc-pwCVTZ-PP and cc-pwCVQZ-PP, with core potentials. The valence is correlated, with any shells just under it, and the rest is frozen. It isn't extrapolated to a complete basis.", "thermal_terms": "An ideal gas at 1 bar, of rigid rotors with PBE0-D3(BJ)'s unscaled harmonic vibrations. The entropy of modes under about 100 cm⁻¹ is damped by Grimme's formula. Only one conformer counts, so entropies and free energies of floppy molecules are rough. All the methods share these terms, and the spin–orbit shift.", "charges_and_bond_orders": "Intrinsic charges and spin populations come from the DFT code's own form of intrinsic atomic orbitals, and bond orders are Wiberg–Mayer indices in similar orbitals.", "spin_orbit_coupling": "Only degenerate radicals' first-order lowering is counted, from their PBE0 orbitals, or for a free atom from the DFT code's built-in PBE atom."}, "check_against_measurements": "This kind of step is unchecked, as the check had no such case. On 16 measured enthalpies of reductive elimination (of H2, CH4, SiH4 or a halogen, mostly from groups 13 and 14), ωB97M-V is off by a mean of 11 kJ/mol (3.7%), and passes the marks that were set beforehand.", "check_of_the_search": "Of 139 random reactions that were searched again, with 2.5 times the effort and other random starts, 0 of 263 species and 2 of 32 saddles came out over 4 kJ/mol lower. The largest fall in a barrier was 41 kJ/mol (13%). The reaction enthalpies moved by a mean of 0.1 kJ/mol (0.04%). That leaves out 1 whose repeat hadn't ended.", "products_less_reactants": {"enthalpy_at_298_K_kJ_per_mol": {"ωB97M-V": 107.4, "PBE0-D3(BJ)": 116.7, "r²SCAN-D4": 106.9, "ωB97M(2)": 109.4, "CCSD(T)": 107.2}, "agreement": "The 5 values agree on its sign. They span 10 kJ/mol, or 9% of ωB97M-V's.", "its_parts_kJ_per_mol": {"ωB97M-V electronic energy": 123.0, "spin–orbit shift": 0.0, "PBE0-D3(BJ) zero-point energy": -16.3, "heating to 298 K": 0.6}, "PBE0-D3(BJ)_entropy_at_298_K_J_per_mol_K": 189, "ωB97M-V_Gibbs_energy_at_1_bar_kJ_per_mol": {"298 K": 51, "500 K": 10, "700 K": -30}, "D3(BJ)_dispersion's_part_of_PBE0's_value_kJ_per_mol": 16.8}, "barrier": {"path": "One step, in the reactant's spin, in which a hydrogen moves from the ligand's β carbon to the centre, through a four-membered ring. No other mechanism was searched, and one may be faster.", "search": "It's the lowest found in 48 tries with the learned potential OrbMol-v2, refined in PBE0-D3(BJ). It was followed downhill to both sides in PBE0-D3(BJ) too.", "check_against_measurements": "This reaction counts as unchecked, as the check had too few cases like it. A check on 9 measured activation energies (of β-hydride elimination from alkyls of B, Al and Ga, and of the decay of SiH4, Si2H6 and GeH4) missed its marks, as only 5 gave a saddle in PBE0. With ωB97M-V added for such saddles, 9 of the same cases give one, and ωB97M-V is off by a mean of 10 kJ/mol (6.3%), and most on Si2H6, whose saddle lies under its products. Its changes between like molecules are 83% off, and too few are clear for a verdict.", "from_the_separate_reactants_to_the_saddle_without_tunnelling": {"enthalpy_at_298_K_kJ_per_mol": {"ωB97M-V": 356.2, "PBE0-D3(BJ)": 347.2, "r²SCAN-D4": 338.3, "ωB97M(2)": 362.4, "CCSD(T)": 363.8}, "agreement": "The 5 values agree on its sign. They span 25 kJ/mol, or 7% of ωB97M-V's.", "its_parts_kJ_per_mol": {"ωB97M-V electronic energy": 374.7, "spin–orbit shift": 0.0, "PBE0-D3(BJ) zero-point energy": -16.9, "heating to 298 K": -1.6}, "PBE0-D3(BJ)_entropy_at_298_K_J_per_mol_K": -1, "ωB97M-V_Gibbs_energy_at_1_bar_kJ_per_mol": {"298 K": 357, "500 K": 355, "700 K": 352}, "D3(BJ)_dispersion's_part_of_PBE0's_value_kJ_per_mol": -7.1}, "saddle_in_PBE0-D3(BJ)": {"imaginary_wavenumber_cm⁻¹": 946, "breaking": [{"bond": "C–H", "length_Å": 1.374, "order": 0.44}, {"bond": "Ge–C", "length_Å": 2.437, "order": 0.25}], "forming": [{"bond": "Ge–H", "length_Å": 1.726, "order": 0.35}], "moving_hydrogen's_intrinsic_charge_e": -0.04, "centre's_intrinsic_charge_e": 1.04, "atoms_Å": "Ge 0.000 0.000 0.000; C -0.488 -1.404 3.081; C -1.610 -0.667 2.370; C -1.561 -0.830 0.857; H -0.562 -1.300 4.165; H -0.511 -2.471 2.845; H 0.494 -1.025 2.784; H -2.571 -1.043 2.735; H -1.581 0.392 2.640; H -1.550 -1.882 0.574; H -2.438 -0.385 0.380; C 0.047 0.964 -3.326; C -0.818 0.311 -2.278; C -0.717 -1.097 -2.055; H 1.075 0.607 -3.252; H 0.047 2.054 -3.257; H -0.335 0.664 -4.305; H -0.398 1.122 -1.250; H -1.827 0.723 -2.237; H -1.634 -1.658 -1.937; H 0.097 -1.614 -2.549; C 3.106 -2.971 -0.365; C 1.760 -2.344 -0.036; C 1.746 -0.842 -0.263; H 3.365 -2.807 -1.414; H 3.100 -4.048 -0.187; H 3.904 -2.537 0.243; H 1.504 -2.563 1.005; H 0.978 -2.801 -0.647; H 2.063 -0.605 -1.282; H 2.441 -0.334 0.415; C -0.335 3.952 1.870; C -0.677 2.702 1.073; C 0.406 1.640 1.109; H -0.178 3.712 2.924; H 0.585 4.409 1.498; H -1.129 4.700 1.811; H -0.869 2.982 0.030; H -1.621 2.287 1.443; H 1.350 2.047 0.731; H 0.596 1.310 2.138"}}, "rates": {"method": "Transition-state theory for this one path, with no tunnelling or recrossing. It's capped where the step or its reverse would outrun the collisions of hard spheres 5 Å across. It's the forward rate alone, in the high-pressure limit, so a small molecule at a reactor's pressure can be far slower, and a surface far faster. The rates aren't checked against measurements, and an error of 10 kJ/mol changes one 8-fold at 300 °C. The methods share their entropies, whose error can be tenfold too, and isn't in the spread.", "200 °C": {"log10_of_the_rate_per_s": {"ωB97M-V": -26.2, "PBE0-D3(BJ)": -25.2, "r²SCAN-D4": -24.2, "ωB97M(2)": -26.9, "CCSD(T)": -27.0}, "spread_across_methods_in_powers_of_ten": 2.8, "in_ωB97M-V": {"set_by": "the saddle", "ΔH_kJ_per_mol": 357, "log10_of_the_prefactor_of_exp(−ΔH/RT)_per_s": 13.2}}, "300 °C": {"log10_of_the_rate_per_s": {"ωB97M-V": -19.1, "PBE0-D3(BJ)": -18.3, "r²SCAN-D4": -17.5, "ωB97M(2)": -19.7, "CCSD(T)": -19.8}, "spread_across_methods_in_powers_of_ten": 2.3, "in_ωB97M-V": {"set_by": "the saddle", "ΔH_kJ_per_mol": 357, "log10_of_the_prefactor_of_exp(−ΔH/RT)_per_s": 13.4}}, "400 °C": {"log10_of_the_rate_per_s": {"ωB97M-V": -14.2, "PBE0-D3(BJ)": -13.5, "r²SCAN-D4": -12.8, "ωB97M(2)": -14.6, "CCSD(T)": -14.8}, "spread_across_methods_in_powers_of_ten": 2.0, "in_ωB97M-V": {"set_by": "the saddle", "ΔH_kJ_per_mol": 357, "log10_of_the_prefactor_of_exp(−ΔH/RT)_per_s": 13.5}}}, "species": [{"species": "Ge(nPr)4", "name": "tetrapropylgermane", "formula": "C12H28Ge", "spin": "singlet", "starts_relaxed": {"by the learned potential": 60, "by DFT, until clearly higher": 2}, "in_PBE0-D3(BJ)": {"bonds_to_the_centre": [{"ligand": "nPr", "count": 4, "distances_Å": {"Ge–C": 1.961}, "bond_order": 0.89, "relaxed_force_constant_N_per_m": 246, "ligand's_intrinsic_charge_e": -0.24}], "angles_degrees": {"C–Ge–C": [109, 110]}, "centre's_charge_e": {"intrinsic": 0.96, "Bader": 1.56}, "dipole_moment_D": 0.0, "highest_filled_level_eV": -7.38, "orbital_gap_eV": 7.12, "zero_point_energy_kJ_per_mol": 986.2, "entropy_at_298_K_J_per_mol_K": 591, "strongest_harmonic_infrared_bands_[cm⁻¹,km/mol]": [[696, 61], [1090, 91], [3041, 283], [3087, 75], [3113, 328]], "atoms_Å": "Ge 0.000 0.000 0.000; C -2.136 -1.728 3.332; C -1.076 -0.984 2.537; C -1.358 -0.959 1.041; H -1.914 -1.729 4.401; H -3.119 -1.270 3.194; H -2.211 -2.768 3.004; H -0.998 0.042 2.912; H -0.098 -1.442 2.720; H -1.429 -1.981 0.652; H -2.328 -0.492 0.847; C 0.021 0.800 -4.244; C 0.464 0.747 -2.790; C -0.558 0.082 -1.878; H -0.153 -0.206 -4.634; H 0.770 1.279 -4.878; H -0.912 1.358 -4.347; H 1.418 0.215 -2.723; H 0.666 1.764 -2.437; H -1.514 0.614 -1.928; H -0.760 -0.939 -2.218; C 3.046 -3.034 -0.409; C 1.708 -2.321 -0.510; C 1.719 -0.936 0.122; H 3.832 -2.458 -0.903; H 3.015 -4.023 -0.872; H 3.342 -3.163 0.635; H 0.934 -2.935 -0.038; H 1.420 -2.241 -1.564; H 2.482 -0.311 -0.352; H 1.997 -1.005 1.179; C -0.938 4.014 1.286; C -1.103 2.610 0.728; C 0.197 1.817 0.712; H -0.566 3.984 2.313; H -0.220 4.587 0.694; H -1.883 4.563 1.288; H -1.510 2.670 -0.287; H -1.853 2.073 1.317; H 0.952 2.339 0.116; H 0.607 1.743 1.725"}}, {"species": "GeH(nPr)3", "name": "tripropylgermane", "formula": "C9H22Ge", "spin": "singlet", "starts_relaxed": {"by the learned potential": 48, "by DFT, until clearly higher": 2}, "in_PBE0-D3(BJ)": {"bonds_to_the_centre": [{"ligand": "H", "count": 1, "distances_Å": {"Ge–H": 1.542}, "bond_order": 0.93, "relaxed_force_constant_N_per_m": 250, "ligand's_intrinsic_charge_e": -0.12}, {"ligand": "nPr", "count": 3, "distances_Å": {"Ge–C": 1.958}, "bond_order": 0.91, "relaxed_force_constant_N_per_m": 249, "ligand's_intrinsic_charge_e": -0.23}], "angles_degrees": {"C–Ge–C": [110], "C–Ge–H": [109]}, "centre's_charge_e": {"intrinsic": 0.81, "Bader": 1.51}, "dipole_moment_D": 0.53, "highest_filled_level_eV": -7.54, "orbital_gap_eV": 7.33, "zero_point_energy_kJ_per_mol": 760.6, "entropy_at_298_K_J_per_mol_K": 516, "strongest_harmonic_infrared_bands_[cm⁻¹,km/mol]": [[732, 101], [2078, 178], [3040, 145], [3048, 58], [3114, 245]], "atoms_Å": "Ge 0.000 0.000 0.000; H 0.093 -0.017 -1.539; C -3.981 1.561 0.572; C -2.523 1.468 0.155; C -1.880 0.140 0.529; H -4.574 0.776 0.097; H -4.420 2.523 0.298; H -4.086 1.442 1.654; H -1.963 2.289 0.615; H -2.443 1.623 -0.926; H -1.934 -0.013 1.612; H -2.428 -0.690 0.074; C 2.878 -3.041 1.041; C 2.288 -1.750 0.498; C 0.784 -1.648 0.711; H 3.958 -3.089 0.885; H 2.691 -3.135 2.114; H 2.431 -3.910 0.553; H 2.784 -0.898 0.975; H 2.515 -1.667 -0.570; H 0.549 -1.698 1.779; H 0.275 -2.497 0.244; C 1.721 2.860 2.723; C 0.948 1.663 2.194; C 0.992 1.548 0.677; H 1.674 2.923 3.812; H 2.774 2.800 2.436; H 1.322 3.792 2.315; H 1.346 0.747 2.644; H -0.094 1.729 2.527; H 0.580 2.449 0.214; H 2.027 1.472 0.331"}}, {"species": "propene", "name": "propene", "formula": "C3H6", "smiles": "C=CC", "spin": "singlet"}], "run_times": ["search over shapes, conformers and spins, with the learned potential OrbMol-v2, 3 runs (9 to 41 atoms): 18 to 843 s each on 4 vCPUs (AMD EPYC).", "PBE0-D3(BJ) relaxations and vibrations, in the DFT code, 2 runs (32 to 41 atoms): 263 to 455 s each on 16 vCPUs (AMD EPYC).", "single points in four functionals, with PBE0's charges and bond orders, in the DFT code, 3 runs (32 to 41 atoms): 190 to 267 s each on 16 vCPUs (AMD EPYC).", "PBE0-D3(BJ) relaxations and vibrations, in the DFT code (9 atoms): 12 s on 4 vCPUs (AMD EPYC).", "single points in four functionals, with PBE0's charges and bond orders, in the DFT code (9 atoms): 27 s on 4 vCPUs (AMD EPYC).", "CCSD(T) in a triple-zeta basis, and MP2 in a quadruple-zeta one, in the DFT code, 3 runs (32 to 41 atoms): 48 to 97 s each on one H200.", "CCSD(T) in a triple-zeta basis, and MP2 in a quadruple-zeta one, in the DFT code (9 atoms): 7 s on 8 vCPUs (AMD EPYC).", "search for the saddle point, with the learned potential OrbMol-v2 (41 atoms): 5,367 s on 4 vCPUs (AMD EPYC).", "PBE0-D3(BJ) saddle search and vibrations, in the DFT code (41 atoms): 946 s on 16 vCPUs (AMD EPYC)."]}